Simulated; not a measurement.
{"formula": "RbHgF", "space_group": "P4/nmm", "property": "effective masses", "method": {"name": "r²SCAN+rVV10 without spin–orbit coupling or phonons, as the bare bands' conductivity masses, averaged over each edge's carriers at 300 K", "program": "The DFT code and BoltzTraP2 26.3.1", "known_error": "In our tests against HSE06 with spin–orbit coupling, r²SCAN's mean masses were 8% off for the electrons of 12 semiconductors and 13% off for the holes of nine, which were mostly too light."}, "notes": ["A carrier's mass is the harmonic mean over directions.", "The distance to the next band is the least at one k-point, among the states within 0.1 eV of the edge.", "Spin–orbit coupling on its heavy atoms can change the masses markedly.", "Coordinates of k are in the reciprocal axes of the conventional cell.", "The remaining notes are on the crystal's structure and ground state.", "The gap in r²SCAN+rVV10 is typically 20 to 30% too narrow, by our tests.", "With spin–orbit coupling a gap in r²SCAN+rVV10 is usually too narrow, so it needn't be nearer the real one than the gap without."], "caution": "The crystal's structure or ground state is in some doubt; see the notes after the results.", "values": {"electron_mass_mₑ": 0.21, "electron_masses_by_direction_mₑ": {"in the ab plane": 0.14, "along c": 8.2}, "electron_density_of_states_mass_mₑ": 1.1, "effective_density_of_conduction_states_at_300_K_per_cm3": 2.7e+19, "conduction_bottom_at": "M", "distance_to_the_next_conduction_band_eV": 0.0, "hole_mass_mₑ": 1.0, "hole_masses_by_direction_mₑ": {"in the ab plane": 0.92, "along c": 1.2}, "hole_density_of_states_mass_mₑ": 2.9, "effective_density_of_valence_states_at_300_K_per_cm3": 1.3e+20, "valence_top_at": "near k = (0.22, 0.22, 0)", "distance_to_the_next_valence_band_eV": 1.98}, "structure": {"origin_choice": 2, "cell": {"a": 3.894, "c": 9.923}, "sites": [["Rb", "2c", 0.25, 0.25, 0.1461], ["Hg", "2c", 0.25, 0.25, 0.5802], ["F", "2c", 0.25, 0.25, 0.8701]], "relaxed_in": "r²SCAN+rVV10", "starting_structure": "a calculated one from the Alexandria database"}, "ground_state": {"method": "r²SCAN+rVV10", "program": "dft", "energy_above_hull_meV_per_atom": 102, "magnetic_order": "none"}, "notes_on_the_results": {"notes": ["Two bands meet at the conduction bottom, to within 5 meV.", "The remaining notes are on the crystal's structure and ground state.", "The crystal's strongest bonds, judged by their lengths, formed layers before its relaxation, and now form a three-dimensional network."]}, "run_times": {"this_property": ["r²SCAN+rVV10 single point with band energies, 2 runs (6 atoms, 64 k-points): 4 s (bands at 2 k-points) and 6 s (bands at 50 k-points) on 4 vCPUs (Intel Xeon).", "r²SCAN+rVV10 single point with band energies, 5 runs (6 atoms, 64 k-points): from 5 s (bands at 234 k-points) to 14 s (bands at 320 k-points) on 16 vCPUs (Intel Xeon), summing to 41 s.", "BoltzTraP2, band interpolation and Boltzmann transport (6 atoms, 4 bands, 737 irreducible k-points): 24 s on 4 vCPUs (AMD EPYC).", "Together these used 13 vCPU-minutes."]}}